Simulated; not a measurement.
{"material": "amorphous Al₂O₃", "defect": "Na in place of Al", "method": "These results are calculated by density functional theory, in the hybrid HSE06 unless a key names another functional. The film is modelled by 6 periodic cells, with no surface, which were chosen from 8 for a low energy and a wide gap. First the learned potential PET-MAD-S 1.6 quenched them from the melt at about 60 K/ps, with springs to keep hot anions from pairing. r²SCAN then aged each by keeping whichever of over 100 local disturbances lowered it, and r²SCAN+rVV10 relaxed it to zero stress. Plain r²SCAN then relaxed its atoms once more. Each site is a random Al atom of a cell. The film only relaxes about the defect, and isn't melted or annealed with it, so an impurity that was there during growth may be bonded otherwise. Our plane-wave PAW DFT code relaxed each charge at fixed volume and spin, first in r²SCAN (500 eV) from distorted starts and from the neighbouring charges' structures, and then in HSE06 (450 eV) from the best of those, at the k-point (¼, ¼, ¼), with Γ too for the band edges. Spin–orbit coupling and zero-point motion are left out. Charged cells have Kumagai and Oba's correction, and vertical levels that of Gake et al., both in our own code, with the film's dielectric constants from perturbation theory in r²SCAN, at Γ in one to three of its cells.", "known_error": "In our tests, mostly on vacancies, H and main-group guests in oxides and nitrides, a site's thermodynamic level in HSE06 moved by 0.05 eV in VASP at the same structures (root mean square), by 0.2 in a cell four times as large, and by 0.2 with 60% more starts, which moved a mean of six sites by 0.1. Most hardly moved, and a few by 1 eV or more. Those starts moved HSE06's vertical levels by 0.4 eV, and formation energies in both HSE06 and r²SCAN by 0.2, apart from two sites in Si₃N₄. Where we compared them, HSE06's gaps of such cells lay from about 1.5 eV under measured ones (SiO₂ and AlN) to about 1 over (Nb₂O₅), so whether a level near an edge is in a real film's gap isn't settled.", "check_against_measurements": "In HSE06, eleven vertical levels in amorphous oxides were 0.9 eV from measured absorption, photoemission and detrapping energies (root mean square), which misses our bar of 0.6, though an absorption also has the attraction that these leave out. The error in a change was 1.2 eV, against 2.1 for predicting none. HSE06's thermodynamic levels in two silicate glasses failed against redox potentials in melts: under 80% of pairs were in order, and changes were worse than predicting none. A melt compensates each charge and these cells don't, and the errors follow the defect's charge, by about 1 eV for each unit.", "definitions": "A level is the Fermi level at which two relaxed charges are equal in energy, whatever barrier lies between them. A vertical level keeps the atoms of its first charge, and has no attraction between electron and hole. Each method's edges are its own highest filled and lowest empty levels of the same cell with nothing added. They can be tail states, and they and the film's own traps can lie on the miscoordinated atoms that a fast quench leaves. U is the level at which a charge gains an electron less that at which it loses one. It is given only at sites where every carrier is on or beside the defect, and the spin on the Na changes in both steps with no bond between anions made or broken, so its mean needn't be the difference of the mean levels. A carrier counts as spread if under about half of it lies in a sphere of 15 atoms' volume. So small a cell can't hold a shallow, hydrogen-like state. A state with no unpaired electron is spin-restricted. Each method has its own state of each charge, which is the lowest that it found, except that one with a spread carrier has to be 0.7 eV lower to count, and one with a carrier trapped elsewhere 0.5 eV. Charges that weren't tried can be lower, as the film itself can trap further carriers. A bond is any contact within 0.45 Å of the covalent radii's sum that no third atom bridges at over 80°. Formation energies have the Fermi level at the method's own valence edge, and exchange atoms with bcc Na and fcc Al. They leave out what the glass itself gained, where undoing the defect shows a gain. If the Na held all the change, its formal valence would be the charge plus 3. An atom's spin or share is that in its Voronoi cell.", "charges_tried": ["0", "−1", "−2"], "site": "6 of 6", "place_angstrom": [3.95, 3.55, 1.84], "bonds_of_the_Al_that_was_there_in_r2scan": "O at 1.73, O at 1.75, O at 1.77, O at 1.87 Å", "the_host_cells_atoms_by_number_of_bonds_in_r2scan": {"Al": {"4": 23, "5": 18, "6": 3}, "O": {"2": 2, "3": 60, "4": 4}}, "structure_before_relaxing_made_from_the_r2scan_host": {"lattice_angstrom": [[10.379, -0.126, -0.168], [-0.122, 10.994, 0.298], [-0.164, 0.294, 10.325]], "positions_angstrom": {"Al1": [9.37, 5.5, 9.98], "Al2": [4.65, 4.14, 8.92], "Al3": [6.24, 9.67, 0.53], "Al4": [5.31, 1.0, 8.33], "Al5": [2.15, 4.43, 6.67], "Al6": [9.16, 10.41, 7.39], "Al7": [10.15, 7.38, 1.06], "Al8": [6.72, 7.25, 6.27], "Al9": [5.57, 5.66, 3.26], "Al10": [0.75, 8.6, 6.04], "Al11": [1.83, 10.7, 7.97], "Al12": [3.55, 9.36, 9.43], "Al13": [1.16, 7.33, 8.89], "Al14": [2.05, 1.73, 5.33], "Al15": [7.47, 1.43, 6.8], "Al16": [10.28, 11.08, 3.56], "Al17": [8.65, 8.2, 3.78], "Al18": [3.04, 5.98, 4.01], "Al19": [4.0, 6.62, 7.93], "Al20": [2.92, 0.42, 2.65], "Al21": [7.67, 2.97, 0.29], "Al22": [0.22, 1.63, 0.87], "Al23": [8.01, 4.48, 5.14], "Al24": [8.55, 0.62, 9.44], "Al25": [1.61, 8.7, 3.57], "Al26": [1.1, 4.72, 2.21], "Al27": [7.91, 8.29, 9.04], "Al28": [9.87, 2.8, 3.22], "Al29": [7.86, 5.78, 2.03], "Al30": [0.35, 6.05, 4.68], "Al31": [4.38, 8.55, 2.34], "Al32": [7.7, 0.39, 2.15], "Al33": [0.78, 10.07, 10.88], "Al34": [10.03, 5.36, 7.37], "Al35": [4.69, 3.72, 5.64], "Al36": [6.99, 10.04, 4.84], "Al37": [2.98, 2.4, 10.17], "Al38": [3.97, 9.02, 6.15], "Al39": [5.11, 0.81, 4.88], "Al40": [5.52, 6.89, 0.17], "Al41": [7.06, 4.31, 7.69], "Al42": [6.58, 2.65, 3.2], "Al43": [0.52, 2.28, 8.1], "O44": [4.55, 5.19, 4.71], "O45": [7.18, 8.22, 4.81], "O46": [6.41, 8.48, 9.95], "O47": [0.77, 9.97, 4.61], "O48": [6.97, 5.53, 6.29], "O49": [1.69, 1.3, 7.05], "O50": [0.57, 3.09, 1.83], "O51": [8.92, 2.34, 10.09], "O52": [8.6, 4.95, 8.4], "O53": [5.81, 9.51, 2.21], "O54": [10.44, 4.52, 3.46], "O55": [5.61, 1.06, 6.58], "O56": [8.2, 3.13, 3.87], "O57": [7.76, 3.13, 6.46], "O58": [5.17, 9.98, 5.28], "O59": [2.89, 7.78, 8.69], "O60": [2.81, 4.63, 2.67], "O61": [3.76, 3.77, 0.11], "O62": [8.71, 7.18, 10.12], "O63": [7.9, 10.87, 6.22], "O64": [0.64, 3.85, 7.33], "O65": [8.39, 4.48, 0.94], "O66": [7.63, 10.67, 0.83], "O67": [3.2, 5.08, 7.87], "O68": [5.5, 3.97, 2.48], "O69": [1.29, 2.3, 9.73], "O70": [0.74, 8.18, -0.24], "O71": [4.92, 7.58, 6.72], "O72": [1.93, 5.6, 5.42], "O73": [5.42, 2.56, 4.56], "O74": [4.33, 7.06, 3.25], "O75": [9.32, 1.2, 2.35], "O76": [6.41, 3.8, 9.38], "O77": [3.05, 9.62, 2.83], "O78": [6.94, 1.99, 1.59], "O79": [3.31, 0.85, 4.36], "O80": [7.06, 1.18, 8.53], "O81": [4.19, 8.06, 0.6], "O82": [9.46, 1.14, 7.66], "O83": [2.98, 3.16, 5.77], "O84": [8.5, 10.0, 3.59], "O85": [2.47, 8.45, 5.41], "O86": [6.21, 6.28, 1.62], "O87": [0.34, 5.85, 1.19], "O88": [2.14, 10.47, 9.74], "O89": [10.05, 7.63, 4.68], "O90": [1.61, 6.89, 3.4], "O91": [10.93, 8.78, 1.91], "O92": [3.58, 1.74, 1.61], "O93": [5.32, 3.91, 7.24], "O94": [10.02, 11.2, 10.48], "O95": [4.12, 2.17, 8.88], "O96": [3.39, 10.0, 7.56], "O97": [0.5, 5.73, 9.14], "O98": [4.87, 10.58, 9.69], "O99": [1.16, 11.48, 2.37], "O100": [6.63, 0.63, 3.67], "O101": [5.1, 6.08, 9.18], "O102": [7.79, 7.94, 7.4], "O103": [0.53, 7.24, 7.24], "O104": [0.4, 9.88, 7.29], "O105": [7.31, 5.49, 3.72], "O106": [0.53, 1.77, 4.43], "O107": [8.49, 9.93, 8.92], "O108": [8.81, 7.24, 2.33], "O109": [9.52, 5.26, 5.68], "Na110": [3.95, 3.55, 1.84]}}, "gap_in_hse06_ev": 5.28, "gap_in_r2scan_ev": 4.16, "levels": [{"charges": "0/−1", "above_valence_edge_in_hse06_ev": 1.96, "below_conduction_edge_in_hse06_ev": 3.32, "above_valence_edge_in_r2scan_ev": 0.87, "notes_on_hse06": ["Here the spin changes on the atoms beside the Na, and hardly on the Na itself."]}, {"charges": "−1/−2", "above_valence_edge_in_hse06_ev": 1.16, "below_conduction_edge_in_hse06_ev": 4.12, "above_valence_edge_in_r2scan_ev": 0.32, "notes_on_hse06": ["Here the spin changes on the atoms beside the Na, and hardly on the Na itself."]}, {"charges": "0/−2", "above_valence_edge_in_hse06_ev": 1.56, "below_conduction_edge_in_hse06_ev": 3.72, "above_valence_edge_in_r2scan_ev": 0.59}], "vertical_levels": [{"from_charge": "−1", "to_charge": "−2", "above_valence_edge_in_hse06_ev": 3.66, "below_conduction_edge_in_hse06_ev": 1.61}], "states_in_hse06": [{"charge": "0", "unpaired_electrons": 0, "carriers": "on or beside the defect", "lowest_of_the_charges_tried_at_fermi_levels": "below 1.56 eV", "formation_energy_in_r2scan_ev": 6.91, "bonds_of_the_added_Na": "O at 2.16, O at 2.16, O at 2.20, O at 2.34, O at 2.77 Å", "new_bonds_between_anions": ["O60–O68 at 1.44 Å"], "other_minima": [{"uncorrected_energy_over_this_in_hse06_ev": 0.89, "unpaired_electrons": 0}, {"uncorrected_energy_over_this_in_hse06_ev": 1.06, "unpaired_electrons": 2}], "unpaired_electrons_tried_in_either_method": [0, 2], "starts": {"HSE06": 3, "r²SCAN": 25}, "largest_force_ev_per_angstrom": 0.023, "relaxed_positions_of_atoms_that_moved_over_0.15_angstrom": {"Al2": [4.65, 4.37, 8.86], "Al4": [5.08, 0.52, 7.98], "Al7": [10.19, 7.29, 1.19], "Al9": [5.35, 5.66, 3.26], "Al10": [0.81, 8.74, 6.16], "Al11": [2.17, 11.08, 8.12], "Al12": [3.37, 9.25, 9.78], "Al13": [1.09, 7.48, 8.94], "Al18": [3.04, 6.15, 4.22], "Al19": [3.96, 6.8, 7.93], "Al20": [2.9, 0.28, 2.47], "Al22": [0.17, 1.61, 0.73], "Al23": [8.08, 4.39, 5.23], "Al24": [8.39, 0.6, 9.4], "Al25": [1.45, 8.68, 3.68], "Al26": [1.24, 4.64, 2.13], "Al28": [10.06, 2.77, 3.18], "Al29": [7.81, 5.59, 2.1], "Al31": [4.32, 8.57, 2.49], "Al33": [0.68, 10.14, 11.07], "Al37": [2.97, 2.06, 9.93], "Al39": [5.15, 0.84, 4.66], "Al42": [6.95, 2.69, 3.45], "Al43": [0.43, 2.33, 7.98], "O45": [7.31, 8.19, 4.89], "O46": [6.48, 8.42, 10.25], "O49": [1.49, 1.37, 6.87], "O54": [10.65, 4.46, 3.44], "O55": [5.65, 1.1, 6.34], "O56": [8.55, 3.01, 4.09], "O58": [5.23, 9.99, 5.11], "O59": [2.83, 7.92, 8.69], "O60": [2.87, 4.73, 2.88], "O61": [3.82, 3.33, -0.32], "O66": [7.43, 10.81, 0.83], "O67": [3.26, 5.23, 7.76], "O68": [4.11, 4.9, 2.16], "O69": [1.18, 2.18, 9.59], "O70": [0.84, 8.16, 0.01], "O73": [5.42, 2.69, 4.32], "O74": [4.4, 7.2, 3.53], "O77": [2.88, 9.5, 2.85], "O78": [6.92, 2.29, 1.73], "O79": [3.37, 0.89, 4.15], "O80": [6.83, 0.98, 8.44], "O81": [4.12, 7.93, 0.8], "O82": [9.33, 1.2, 7.67], "O86": [6.2, 6.14, 1.71], "O89": [10.22, 7.73, 4.68], "O91": [10.63, 8.77, 2.09], "O92": [3.64, 1.04, 1.14], "O94": [9.84, 11.15, 10.49], "O95": [3.58, 1.35, 8.44], "O96": [3.56, 10.26, 7.34], "O98": [4.82, 10.27, 9.62], "O99": [1.1, 11.32, 2.22], "O100": [6.77, 0.71, 3.7], "O101": [5.01, 6.2, 9.22], "O102": [7.6, 7.71, 7.62], "O103": [0.42, 7.38, 7.3], "O104": [0.55, 9.98, 7.44], "O105": [7.01, 4.79, 3.56], "O106": [0.68, 1.73, 4.25], "O108": [8.83, 6.92, 2.58], "Na110": [4.66, 2.87, 1.66]}}, {"charge": "−1", "unpaired_electrons": 1, "carriers": "on or beside the defect", "formation_energy_in_r2scan_ev": 7.78, "correction_included_in_hse06_ev": 0.25, "bonds_of_the_added_Na": "O at 2.10, O at 2.13, O at 2.16, O at 2.23 Å", "atoms_with_most_spin": [{"atom": "O68", "spin": 0.79, "from_the_added_atom_angstrom": 2.1, "bonds": "Al at 1.84, Al at 1.84, Na at 2.13 Å"}, {"atom": "O73", "spin": 0.13, "from_the_added_atom_angstrom": 3.1, "bonds": "Al at 1.77, Al at 1.80, Al at 1.85 Å"}], "other_minima": [{"uncorrected_energy_over_this_in_hse06_ev": 0.18, "unpaired_electrons": 1}, {"uncorrected_energy_over_this_in_hse06_ev": 0.44, "unpaired_electrons": 1}], "unpaired_electrons_tried_in_either_method": [1], "starts": {"HSE06": 4, "r²SCAN": 18}, "largest_force_ev_per_angstrom": 0.03, "relaxed_positions_of_atoms_that_moved_over_0.15_angstrom": {"Al2": [4.71, 4.33, 8.86], "Al4": [5.21, 0.64, 8.11], "Al11": [2.2, 11.08, 8.12], "Al20": [2.92, 0.29, 2.48], "Al37": [3.03, 2.06, 9.95], "Al42": [6.7, 2.56, 3.25], "O46": [6.49, 8.37, 10.15], "O49": [1.53, 1.35, 6.88], "O55": [5.67, 1.0, 6.42], "O60": [2.76, 4.76, 2.73], "O61": [3.84, 3.35, -0.31], "O67": [3.29, 5.16, 7.71], "O68": [5.65, 3.97, 2.72], "O69": [1.25, 2.2, 9.62], "O79": [3.32, 0.88, 4.19], "O80": [6.93, 1.1, 8.48], "O86": [6.17, 6.07, 1.65], "O92": [3.66, 1.09, 1.17], "O93": [5.33, 3.74, 7.28], "O95": [3.63, 1.35, 8.44], "O96": [3.53, 10.07, 7.53], "O98": [4.94, 10.34, 9.64], "O102": [7.69, 7.81, 7.51], "O104": [0.51, 9.96, 7.39], "Na110": [3.86, 3.21, 1.84]}}, {"charge": "−2", "unpaired_electrons": 0, "lowest_of_the_charges_tried_at_fermi_levels": "above 1.56 eV", "formation_energy_in_r2scan_ev": 8.09, "correction_included_in_hse06_ev": 0.79, "bonds_of_the_added_Na": "O at 2.24, O at 2.25, O at 2.39, O at 2.53, O at 2.62 Å", "other_minima": [{"uncorrected_energy_over_this_in_hse06_ev": 0.35, "unpaired_electrons": 0}], "unpaired_electrons_tried_in_either_method": [0], "starts": {"HSE06": 2, "r²SCAN": 11}, "largest_force_ev_per_angstrom": 0.018, "relaxed_positions_of_atoms_that_moved_over_0.15_angstrom": {"Al2": [4.66, 4.39, 8.83], "Al3": [6.08, 9.61, 0.65], "Al4": [5.09, 0.44, 8.0], "Al5": [2.16, 4.53, 6.49], "Al6": [9.28, 10.49, 7.53], "Al7": [10.56, 7.12, 1.47], "Al8": [6.72, 7.21, 6.61], "Al9": [5.66, 5.99, 3.52], "Al10": [0.75, 8.74, 6.2], "Al11": [2.19, 11.1, 8.15], "Al12": [3.31, 9.17, 9.83], "Al13": [1.08, 7.46, 9.0], "Al14": [2.2, 1.71, 5.22], "Al16": [10.5, 11.11, 3.45], "Al17": [8.49, 7.92, 3.95], "Al18": [2.99, 5.93, 3.86], "Al19": [3.92, 6.81, 7.92], "Al20": [3.01, 0.31, 2.44], "Al21": [7.62, 3.1, 0.35], "Al22": [0.18, 1.57, 0.66], "Al23": [8.09, 4.34, 5.24], "Al24": [8.34, 0.57, 9.49], "Al25": [1.37, 8.69, 3.75], "Al26": [1.28, 4.44, 2.14], "Al27": [7.9, 8.23, 9.46], "Al28": [10.02, 2.69, 3.21], "Al29": [7.78, 5.67, 2.26], "Al30": [0.23, 6.08, 4.4], "Al31": [4.22, 8.58, 2.48], "Al32": [7.72, 0.12, 2.29], "Al33": [0.71, 10.1, 11.13], "Al36": [7.1, 9.98, 5.04], "Al37": [3.02, 2.12, 9.97], "Al39": [5.2, 0.81, 4.69], "Al40": [5.46, 6.71, 0.42], "Al42": [6.97, 2.66, 3.45], "Al43": [0.48, 2.36, 7.95], "O45": [7.55, 8.31, 5.54], "O46": [6.54, 8.28, 10.62], "O47": [0.73, 10.11, 4.74], "O49": [1.56, 1.38, 6.87], "O50": [0.53, 2.9, 1.75], "O51": [8.74, 2.28, 10.14], "O53": [5.43, 9.76, 2.23], "O54": [10.64, 4.33, 3.44], "O55": [5.67, 1.05, 6.39], "O56": [8.57, 2.85, 4.2], "O59": [2.8, 7.94, 8.64], "O61": [3.78, 3.42, -0.35], "O62": [9.05, 7.3, 10.39], "O63": [8.02, 10.9, 6.31], "O66": [7.42, 10.69, 0.89], "O67": [3.23, 5.27, 7.63], "O68": [5.91, 5.62, 1.7], "O69": [1.21, 2.2, 9.58], "O70": [1.17, 8.07, 0.2], "O72": [1.85, 5.71, 5.27], "O73": [5.45, 2.63, 4.39], "O74": [4.27, 7.18, 3.46], "O75": [9.28, 1.0, 2.45], "O77": [2.81, 9.51, 2.87], "O78": [6.86, 2.38, 1.75], "O79": [3.42, 0.85, 4.17], "O80": [6.83, 0.94, 8.49], "O81": [4.11, 7.86, 0.82], "O82": [9.37, 1.22, 7.75], "O84": [8.14, 9.67, 3.56], "O86": [7.03, 7.07, 3.34], "O87": [0.53, 5.58, 1.14], "O89": [10.21, 7.76, 4.69], "O90": [1.54, 6.97, 3.17], "O91": [10.61, 8.84, 2.12], "O92": [3.71, 1.22, 1.2], "O94": [9.85, 11.1, 10.47], "O95": [3.64, 1.33, 8.51], "O96": [3.56, 10.29, 7.33], "O98": [4.84, 10.1, 9.58], "O99": [1.2, 11.34, 2.16], "O100": [6.78, 0.68, 3.74], "O101": [4.89, 6.19, 9.25], "O102": [7.28, 7.36, 8.18], "O103": [0.32, 7.43, 7.38], "O104": [0.55, 10.01, 7.49], "O105": [7.09, 4.61, 3.66], "O106": [0.79, 1.74, 4.22], "O107": [8.39, 9.82, 8.89], "O108": [9.29, 6.56, 2.8], "Na110": [4.54, 3.39, 1.76]}}]}